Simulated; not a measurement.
{"formula": "Bi14O16(SO2)(SO4)4", "space_group": "C2", "property": "spontaneous polarisation and its reversal", "method": {"name": "r²SCAN, with a search for a non-polar structure from which the Berry phase could be followed, at 0 K", "program": "The DFT code, with our own scripts for that search", "known_error": "In our tests on eight crystals a second program repeated the reference's energy within about 4 meV per atom, but those references all had sound paths to their crystals, and lay less than 200 meV per atom above them."}, "notes": ["The reference was relaxed with its symmetry held, and is given with its own axes, origin and order of sites.", "References were sought only in the crystal's primitive cell. An antipolar order that needs a larger cell wasn't tried, and could lie far lower, even below the crystal.", "The values leave out spin–orbit coupling.", "The remaining notes are on the crystal's structure and ground state.", "The gap in r²SCAN is typically 20 to 30% too narrow, by our tests.", "With spin–orbit coupling a gap in r²SCAN is usually too narrow, so it needn't be nearer the real one than the gap without."], "caution": "Some of these results are doubtful; see the notes after them.", "values": {"spontaneous_polarisation_μC_per_cm2": null, "switching_barrier_upper_bound_meV_per_atom": null, "polar_well_depth_upper_bound_meV_per_atom": null, "ideal_switching_field_upper_bound_MV_per_cm": null, "reference_energy_above_the_crystal_meV_per_atom": 61.4, "reference_structure": {"space_group": "C2/m", "cell": {"a": 22.096, "b": 5.478, "c": 15.261, "beta": 118.87}, "sites": [["Bi", "4i", 0.0452, 0, 0.4035], ["Bi", "4i", 0.1549, 0, 0.2593], ["Bi", "4i", 0.2085, 0, 0.6508], ["Bi", "4i", 0.2588, 0, 0.1342], ["Bi", "4i", 0.3245, 0, 0.5571], ["Bi", "4i", 0.3714, 0, 0.9171], ["Bi", "4i", 0.4899, 0, 0.7902], ["S", "2a", 0, 0, 0], ["S", "4i", 0.1439, 0, 0.8988], ["S", "4i", 0.4071, 0, 0.3744], ["O", "4i", 0.0683, 0, 0.8372], ["O", "4i", 0.0855, 0, 0.0746], ["O", "4i", 0.1522, 0, 0.4894], ["O", "4i", 0.1787, 0, 0.8367], ["O", "4i", 0.3288, 0, 0.3078], ["O", "4i", 0.4013, 0, 0.8075], ["O", "4i", 0.4405, 0, 0.3114], ["O", "8j", 0.0735, 0.2586, 0.3244], ["O", "8j", 0.0764, 0.2779, 0.5644], ["O", "8j", 0.1684, 0.2185, 0.9667], ["O", "8j", 0.2079, 0.2479, 0.1856], ["O", "8j", 0.2266, 0.2563, 0.3834]]}}, "structure": {"cell": {"a": 21.982, "b": 5.696, "c": 14.94, "beta": 119.12}, "sites": [["Bi", "4c", 0.0084, 0, 0.2019], ["Bi", "4c", 0.0377, 0.5003, 0.3887], ["Bi", "4c", 0.1345, -0.0134, 0.0758], ["Bi", "4c", 0.1459, 0.4237, 0.2573], ["Bi", "4c", 0.1828, 0.9006, 0.4671], ["Bi", "4c", 0.2103, 0.4639, 0.6511], ["Bi", "4c", 0.239, 0.0021, 0.8634], ["S", "2a", 0, 0.7089, 0], ["S", "4c", 0.0922, 0.0084, 0.6221], ["S", "4c", 0.14, 0.51, 0.8852], ["O", "4c", 0.0642, 0.5459, 0.8237], ["O", "4c", 0.0607, 1.079, 0.685], ["O", "4c", 0.065, 0.5538, 0.0659], ["O", "4c", 0.0698, 0.2639, 0.3119], ["O", "4c", 0.0704, 0.7664, 0.3171], ["O", "4c", 0.0719, 0.772, 0.5802], ["O", "4c", 0.0798, 0.1845, 0.5423], ["O", "4c", 0.0972, 0.0662, 0.1805], ["O", "4c", 0.1475, 0.5447, 0.4857], ["O", "4c", 0.1703, 0.6885, 0.971], ["O", "4c", 0.1566, 0.2745, 0.9345], ["O", "4c", 0.1752, 0.5415, 0.8237], ["O", "4c", 0.1718, 0.0075, 0.6895], ["O", "4c", 0.2093, 0.7534, 0.1821], ["O", "4c", 0.2026, 0.2628, 0.1725], ["O", "4c", 0.2298, 0.2216, 0.3831], ["O", "4c", 0.2332, 0.7292, 0.395]], "relaxed_in": "r²SCAN", "starting_structure": "a calculated one from the Open Quantum Materials Database"}, "ground_state": {"method": "r²SCAN", "program": "dft", "energy_above_hull_meV_per_atom": 31, "magnetic_order": "none"}, "notes_on_the_results": {"notes": ["No polarisation or barrier is given. The reference is a non-polar structure halfway to the reversed crystal, but it has no gap, or one under 0.15 eV, in r²SCAN (whose gaps are usually too narrow). Each atom is taken straight to a nearby place of its kind in the reversed copy, so routes on which a group turns far, and most on which layers slide, aren't tried.", "With no path to it, a reference this high says little of how firmly the crystal is polar, and no depth is given for the polar well.", "The search went on to far references, which take a large shear, or a shift of over 1.2 Å for some atom or 0.56 Å as a root mean square, but any that DFT was given couldn't be relaxed, or changed too far as it relaxed.", "The remaining notes are on the crystal's structure and ground state.", "The crystal's relaxation moved far from the starting structure.", "The ground state's band edges weren't searched for again with spin–orbit coupling, so its gap with that may be too wide."]}, "run_times": {"this_property": ["r²SCAN relaxation, 7 runs (53 atoms): from 24 s (24 k-points, 2 steps) to 2.7 min (56 k-points, 10 steps) on 16 vCPUs, summing to 11 min.", "The learned potential PET-OMat, screening of polarisation-switching paths (53 atoms, 2 paths): 38 s on 4 vCPUs (Intel Xeon).", "r²SCAN single point, 2 runs (53 atoms): 41 s (54 k-points) and 95 s (120 k-points) on 16 vCPUs (AMD EPYC).", "r²SCAN relaxation, unconverged (53 atoms, 12 k-points, 30 steps): 2.4 min on 16 vCPUs (AMD EPYC).", "Together these used 4.2 vCPU-hours."]}}